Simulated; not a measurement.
{"title": "Ligand exchange on a hydrogen-ended face, on Si(100)-(2×1), with one H on each dimer atom: Al(NMe₂)₃ monomer binds at Si–H and loses NMe₂ as HNMe₂", "sort": "ligand exchange on a hydrogen-ended face", "process": "Steps of this sort occur in a precursor's half-cycle of atomic layer deposition. These molecules and this surface are one of many combinations that were calculated for comparison, and need not be a working process.", "equation": "Si–H* + Al(NMe₂)₃ → Si–Al(NMe₂)₂* + HNMe₂", "notation": "A star marks what is bound to the surface. NMe₂ is dimethylamido. Al(NMe₂)₃ arrives as a monomer. Such compounds can form dimers or chains, and the energies leave out what it takes to part those.", "surface": "Si(100)-(2×1), with one H on each dimer atom", "molecules": ["Al(NMe₂)₃, tris(dimethylamido)aluminium", "HNMe₂, dimethylamine"], "series": [{"series": "on several surfaces: Al(NMe₂)₃ monomer binds at X–H and loses NMe₂ as HNMe₂", "what_changes": "the surface", "here": "Si(100)-(2×1), with one H on each dimer atom"}, {"series": "on Si(100)-(2×1), with one H on each dimer atom: M(NMe₂)₃ binds at Si–H and loses NMe₂ as HNMe₂", "what_changes": "the central atom M", "here": "Al (monomer)"}, {"series": "on Si(100)-(2×1), with one H on each dimer atom: AlL₃ binds at Si–H and loses L as HL", "what_changes": "the ligand L", "here": "NMe₂ (monomer)"}, {"series": "on Si(100)-(2×1), with one H on each dimer atom: a precursor of Al binds at Si–H and loses NMe₂ as HNMe₂", "what_changes": "the rest of the precursor", "here": "Al(NMe₂)₃ monomer"}], "method": {"slab": "The slab was cut from the bulk crystal, with 7 atomic layers and an H-capped back. The lowest 2 layers and their H are held. The cell has r²SCAN+rVV10's own lattice constants. This is the flat monohydride, whereas a wafer that was last cleaned in HF is rougher and richer in H. For this record DFT relaxed all but the 32 held atoms of the slab's 80 (Si₅₆H₂₄), in a periodic cell of 10.87 by 10.87 Å at 90° (1.18 nm²) that is 30 Å high. Any DFT that went into making the slab beforehand, as for its lattice constants, was done in our DFT code, another plane-wave PAW code.", "dft": "Plane-wave PAW DFT in VASP 6.6.1, with a cutoff of 500 eV, a 2×2 mesh of k-points shifted from Γ by 0.5 and 0.5 of a step, Gaussian smearing of 0.01 eV and a dipole correction. Each gas is one molecule in a box, at the same cutoff. The PAW datasets are VASP's Al, C_GW_new, H_GW, N_GW_new and Si, whose projectors are applied in real space on slabs. Structures were converged on r²SCAN+rVV10's own forces, to 0.03 eV/Å unless a doubt says otherwise, by our optimiser, in which a learned potential only chooses the next point. Each energy is then a single point from a fresh start, with its total moment held at a whole number. Where a closed shell on a slab had orbitals that polarise easily, or a narrow gap, a start with opposed moments was tried too, and a triplet if that won, if the gap was narrow or, in r²SCAN+rVV10, if one atom had filled and empty levels close together. A molecule with a small gap was tried at other total moments. Other methods began from r²SCAN+rVV10's moments, and on a slab kept an open shell's total. The lowest state is given, and that search can miss a lower one. The values in HSE06-D3(BJ), rev-vdW-DF2 and RPBE are such single points on r²SCAN+rVV10's structures, and not those methods' own minima or saddles. RPBE has no dispersion term, so can put a state that dispersion binds, as it does a large adsorbed molecule, far too high. Short launches in RPBE start each run, seed its spins, and print the charges of r²SCAN+rVV10's orbitals, which they then hold still. Their energies and forces, of which VASP can warn, aren't used.", "search": "Paths were searched with the potential PET-MAD (PET-MAD-S 1.6, learned from r²SCAN without spin), with D3(BJ) added. From 2 choices of reacting atoms it relaxed 206 poses with the bonds half made, tried to climb from 18 of them to saddles, and drove the bonds from 20 other starts, and found 38 paths, repeats included. A second learned potential made 127 further searches for saddles and relaxed 200 poses of the adsorbed gas. 4 of the lowest paths were then tried in DFT. The record gives one that runs downhill from the gas if there is one, and otherwise the lowest, preferring those without side reactions. Each saddle has a negative curvature in DFT, and was followed down on both sides. A lower path, or another reaction altogether, may exist. Any barrier between the gas and the path's start wasn't searched for in DFT.", "clusters": "A value “on a cluster” is the slab's in HSE06-D3(BJ), plus the named method's less HSE06-D3(BJ)'s on C6H28AlN3Si4, which is cut from each structure around the reacting atoms, with H on its 8 cut bonds. A gas is its own cluster. Those runs are PySCF's, all-electron and scalar-relativistic (X2C), with density fitting and no counterpoise correction. The functionals are in x2c-TZVPPall with added diffuse functions, and the VV10 and rVV10 terms are evaluated on densities that were converged without them. Whatever the cluster leaves out, such as most of a molecule's binding by dispersion, stays the hybrid's. As a test of the cut, the change from r²SCAN+rVV10 to HSE06-D3(BJ) in the barrier differs by 0.03 eV between cluster and slab, or 4% of that value. In six other cases, ωB97M-V's values on a cluster lay a mean 0.07 eV (6%) from its values on the whole slab in our DFT code, mostly binding more, and 0.19 eV (25%) for one adsorption.", "zero_point_terms": "They are harmonic, from the vibrations of 18 atoms at and around the reacting bonds, with all the others held. Each is for r²SCAN+rVV10's own states, and needn't suit a method whose value is between others. None is given for a value whose free molecule isn't wholly among those atoms. DFT's are from central differences of 0.03 Å, which soften the turning of an X–H, so that a free H₂'s or HF's reads up to about 200i cm⁻¹. "}, "known_errors": ["This sort of step hasn't been checked against measurements. Where 17 of our saddles' energies from the gas were set against experiments, mostly for small molecules on silicon and metals, r²SCAN+rVV10 was off by 0.38 eV on average (70% of their mean size), and too low in 16. On the same structures the error was 0.30 eV (55%) in rev-vdW-DF2, 0.28 eV (51%) in RPBE. These checks, and any counts of repeated searches, are from calculations in our DFT code, another code. On our DFT code's structures for 81 cases, VASP's barriers and energies differed from that code's by a mean 0.016 eV in r²SCAN+rVV10 (1.4% of their mean size), by 0.009 eV or less in HSE06-D3(BJ) and RPBE (under 1%), and by 0.031 eV in rev-vdW-DF2 (3%). In the 38 quickest of 64 cases that were repeated whole, r²SCAN+rVV10's values differed by a median 0.013 eV (1%). But three of those searches ended with another path or site, and had values up to fourfold, or 1.5 eV, apart.", "In 97 random steps of this kind, searched with one potential, a second search with twice the tries found a path more than 0.1 eV lower, or one with no barrier, in 16, where barriers averaged 0.9 eV. Three slower ones hadn't ended, and neither search can find a mechanism that wasn't among its routes.", "In our DFT code, a finer k-mesh moved barriers and reaction energies by under 0.01 eV on average (under 1%), and by 0.17 eV at most.", "Energies are electronic ones, extrapolated to no smearing, with no zero-point, thermal or entropy terms and no spin–orbit coupling. They hold for this slab and coverage, and the slab's size wasn't varied for this case."], "reacting_bonds": {"site_and_mechanism": "at a SiH bonded to three Si, with that group's own hydrogen", "bonds_to_form": ["H79–N83", "Al81–Si55"], "bonds_to_break": ["Si55–H79"], "bonds_free_to_break_or_stay": ["Al81–N83"]}, "outcome": "One saddle was found on the path. The path's largest rise is from the path's end to the products apart.", "values": [{"quantity": "barrier", "definition": "The energy of the saddle less that of the path's start.", "eV": {"r²SCAN+rVV10": 0.75, "HSE06-D3(BJ)": 0.7, "rev-vdW-DF2": 0.7, "RPBE": 0.77, "ωB97M-V on a cluster": 0.93}, "agreement": "The slab's 3 methods with dispersion span 0.05 eV, or 7% of r²SCAN+rVV10's value.", "zero_point_term_to_add_eV": {"r²SCAN+rVV10": -0.03}}, {"quantity": "saddle's energy from the gas", "definition": "The energy of the saddle less that of the reactants apart. It's negative where the saddle lies below the gas's level.", "eV": {"r²SCAN+rVV10": 0.1, "HSE06-D3(BJ)": -0.05, "rev-vdW-DF2": 0.04, "RPBE": 1.27, "ωB97M-V on a cluster": 0.22}, "agreement": "The slab's 3 methods with dispersion disagree on the sign, and span 0.15 eV. RPBE, without dispersion, has the same sign as r²SCAN+rVV10."}, {"quantity": "reverse barrier", "definition": "The energy of the saddle less that of the path's end.", "eV": {"r²SCAN+rVV10": 1.52, "HSE06-D3(BJ)": 1.56, "rev-vdW-DF2": 1.42, "RPBE": 1.27, "ωB97M-V on a cluster": 1.64}, "agreement": "The slab's 3 methods with dispersion span 0.14 eV, or 9% of r²SCAN+rVV10's value.", "zero_point_term_to_add_eV": {"r²SCAN+rVV10": -0.21}}, {"quantity": "largest rise", "definition": "Each method's own largest rise from one state to a later one, between the reactants and the products, among the states that it calculated. In r²SCAN+rVV10 it's from the path's end to the products apart.", "eV": {"r²SCAN+rVV10": 1.44, "HSE06-D3(BJ)": 1.39, "rev-vdW-DF2": 1.33, "RPBE": 1.27, "ωB97M-V on a cluster": 1.43}, "agreement": "The slab's 3 methods with dispersion span 0.11 eV, or 8% of r²SCAN+rVV10's value.", "zero_point_term_to_add_eV": {"r²SCAN+rVV10": -0.1}}, {"quantity": "adsorption energy", "definition": "The energy of the path's start less that of the reactants apart. It's negative where the gas binds, before it reacts. Only places near the reacting sites were searched.", "eV": {"r²SCAN+rVV10": -0.65, "HSE06-D3(BJ)": -0.75, "rev-vdW-DF2": -0.67, "RPBE": 0.49, "ωB97M-V on a cluster": -0.71}, "agreement": "The slab's 3 methods with dispersion agree on the sign, and span 0.10 eV, or 15% of r²SCAN+rVV10's value. RPBE, without dispersion, has the opposite sign to r²SCAN+rVV10."}, {"quantity": "reaction energy", "definition": "The energy of the products apart less that of the reactants apart. It's negative where the step releases energy. The surface after was relaxed from this path's end, and may not be in its lowest form.", "eV": {"r²SCAN+rVV10": 0.02, "HSE06-D3(BJ)": -0.22, "rev-vdW-DF2": -0.05, "RPBE": 0.47, "ωB97M-V on a cluster": 0.01}, "agreement": "The slab's 3 methods with dispersion lie on both sides of zero, and span 0.24 eV."}, {"quantity": "reaction energy before anything leaves", "definition": "The energy of the path's end less that of the reactants apart.", "eV": {"r²SCAN+rVV10": -1.42, "HSE06-D3(BJ)": -1.61, "rev-vdW-DF2": -1.38, "RPBE": 0.0, "ωB97M-V on a cluster": -1.42}, "agreement": "The slab's 3 methods with dispersion agree on the sign, and span 0.23 eV, or 16% of r²SCAN+rVV10's value."}, {"quantity": "desorption energy of what leaves", "definition": "The energy of the products apart less that of the path's end. It includes the surface's relaxation afterwards, and no barrier to it was searched for.", "eV": {"r²SCAN+rVV10": 1.44, "HSE06-D3(BJ)": 1.39, "rev-vdW-DF2": 1.33, "RPBE": 0.47, "ωB97M-V on a cluster": 1.43}, "agreement": "The slab's 3 methods with dispersion agree on the sign, and span 0.11 eV, or 8% of r²SCAN+rVV10's value. RPBE, without dispersion, has the same sign as r²SCAN+rVV10.", "zero_point_term_to_add_eV": {"r²SCAN+rVV10": -0.1}}], "rate_constants": {"about": "log₁₀ of rates in s⁻¹ over one saddle at one site, by harmonic transition-state theory. Each takes its method's energies, and r²SCAN+rVV10's quantum vibrations of the atoms that the zero-point terms cover, with those under 50 cm⁻¹ raised to that. The spread is that of the methods with dispersion. It isn't the whole error, since tunnelling, other paths, anharmonic motion and the other atoms' entropy are left out. None is given where a barrier is too low for the theory, or from a molecule that the method binds by under 3kT. They haven't been checked against measurements, and aren't rates of growth or etching.", "tables": [{"of": "From the path's start over the saddle. The molecule can desorb instead, so this doesn't rank gases by how readily they react. Another stretch of the step rises by more than this barrier, so the whole step can be slower.", "rates": [{"celsius": 100, "log10_per_second": {"r²SCAN+rVV10": 2.9, "HSE06-D3(BJ)": 3.5, "rev-vdW-DF2": 3.4, "RPBE": null, "ωB97M-V on a cluster": 0.4}, "spread_in_decades": 3.1}, {"celsius": 200, "log10_per_second": {"r²SCAN+rVV10": 5.0, "HSE06-D3(BJ)": 5.5, "rev-vdW-DF2": 5.4, "RPBE": null, "ωB97M-V on a cluster": 3.0}, "spread_in_decades": 2.5}, {"celsius": 300, "log10_per_second": {"r²SCAN+rVV10": 6.4, "HSE06-D3(BJ)": 6.8, "rev-vdW-DF2": 6.7, "RPBE": null, "ωB97M-V on a cluster": 4.8}, "spread_in_decades": 2.0}, {"celsius": 400, "log10_per_second": {"r²SCAN+rVV10": 7.3, "HSE06-D3(BJ)": 7.7, "rev-vdW-DF2": 7.7, "RPBE": null, "ωB97M-V on a cluster": 6.0}, "spread_in_decades": 1.7}]}, {"of": "Backwards from the path's end over the saddle. The molecule can desorb instead, so this doesn't rank gases by how readily they react.", "rates": [{"celsius": 100, "log10_per_second": {"r²SCAN+rVV10": -4.7, "HSE06-D3(BJ)": -5.3, "rev-vdW-DF2": -3.5, "RPBE": -1.3, "ωB97M-V on a cluster": -6.4}, "spread_in_decades": 2.9}, {"celsius": 200, "log10_per_second": {"r²SCAN+rVV10": -0.9, "HSE06-D3(BJ)": -1.3, "rev-vdW-DF2": 0.1, "RPBE": 1.8, "ωB97M-V on a cluster": -2.2}, "spread_in_decades": 2.3}, {"celsius": 300, "log10_per_second": {"r²SCAN+rVV10": 1.6, "HSE06-D3(BJ)": 1.3, "rev-vdW-DF2": 2.5, "RPBE": 3.8, "ωB97M-V on a cluster": 0.5}, "spread_in_decades": 2.0}, {"celsius": 400, "log10_per_second": {"r²SCAN+rVV10": 3.4, "HSE06-D3(BJ)": 3.1, "rev-vdW-DF2": 4.1, "RPBE": 5.3, "ωB97M-V on a cluster": 2.5}, "spread_in_decades": 1.6}]}]}, "notes": ["A separate search over sites and conformers found no product of this equation alone that lies more than 0.05 eV below this path's.", "HSE06-D3(BJ)'s exact exchange is on VASP's coarser grid (PRECFOCK = Fast). "], "states": {"about": "All of these are r²SCAN+rVV10's, unless a key names another method. An atom's number is its place in the cell, and a bonded neighbour is any atom within about 1.3 times the sum of the covalent radii, which at a saddle can be a mere contact. Energies count from the surface before the step, with any arriving gas far away. An imaginary wavenumber is from DFT's curvature along a direction that the optimiser's model gave, so its size is roughly a lower limit. Stiff vibrations are the harmonic ones above 1300 cm⁻¹, of the atoms around the reacting bonds alone. A slab's gap and edges are those of the whole thin slab at its k-points, surface states and underside included, so they aren't the material's own. Those points omit Γ, so they can overstate even the slab's gap, and serve only to compare states. Where a molecule has no bound empty level, its LUMO is a state of its box. The dipole is the whole cell's, and is positive where its positive end is on top. Bader's charges are left out where their basins were doubtful, and on a slab with covalent bonds between like atoms, where their signs can mislead. Hirshfeld's are on another scale, and are usually several times smaller. ", "in_order": [{"state": "the surface before the step", "is": "a minimum", "lengths_Å": {"Si55–H79": 1.49}, "stiff_vibrations_per_cm": [2152, 2159], "bonded_neighbours_Å": {"Si55": "H79 1.49, Si47 2.35, Si42 2.36, Si54 2.41", "H79": "Si55 1.49"}, "hirshfeld_charges_e": {"Si55": 0.07, "H79": -0.07}, "gap_eV": {"r²SCAN+rVV10": 1.69, "HSE06-D3(BJ)": 2.12}, "band_edges_from_the_vacuum_eV": {"r²SCAN+rVV10": {"highest_filled": -5.26, "lowest_empty": -3.56}, "HSE06-D3(BJ)": {"highest_filled": -5.5, "lowest_empty": -3.38}}, "dipole_e_Å": 0.04}, {"state": "the arriving gas", "is": "a molecule of AlC₆H₁₈N₃", "lengths_Å": {"Al81–N83": 1.78}, "bonded_neighbours_Å": {"Al81": "N101 1.78, N92 1.78, N83 1.78", "N83": "C84 1.45, C82 1.45, Al81 1.78"}, "hirshfeld_charges_e": {"Al81": 0.54, "N83": -0.23}, "homo_lumo_gap_eV": {"r²SCAN+rVV10": 4.42, "HSE06-D3(BJ)": 4.9}}, {"state": "the path's start", "is": "a minimum", "energy_eV": -0.65, "lengths_Å": {"H79–N83": 2.45, "Al81–Si55": 3.9, "Si55–H79": 1.5, "Al81–N83": 1.79}, "bonded_neighbours_Å": {"Si55": "H79 1.50, Si42 2.35, Si47 2.36, Si54 2.40", "H79": "Si55 1.50", "Al81": "N92 1.78, N101 1.78, N83 1.79", "N83": "C82 1.45, C84 1.45, Al81 1.79"}, "hirshfeld_charges_e": {"Si55": 0.07, "H79": -0.06, "Al81": 0.52, "N83": -0.22}, "gap_eV": {"r²SCAN+rVV10": 1.48, "HSE06-D3(BJ)": 2.12}, "dipole_e_Å": 0.13}, {"state": "the saddle", "is": "a saddle", "energy_eV": 0.1, "lengths_Å": {"H79–N83": 1.28, "Al81–Si55": 3.51, "Si55–H79": 1.89, "Al81–N83": 1.86}, "angles_deg": {"Si55–H79–N83": 172, "Al81–N83–H79": 85, "H79–Si55–Al81": 32, "N83–Al81–Si55": 64}, "imaginary_wavenumber_per_cm": 877, "bonded_neighbours_Å": {"Si55": "H79 1.89, Si42 2.36, Si47 2.37, Si54 2.42", "H79": "N83 1.28, Si55 1.89", "Al81": "N101 1.77, N92 1.77, N83 1.86", "N83": "H79 1.28, C84 1.47, C82 1.47, Al81 1.86"}, "hirshfeld_charges_e": {"Si55": -0.05, "H79": 0.01, "Al81": 0.54, "N83": -0.13}, "gap_eV": {"r²SCAN+rVV10": 1.65, "HSE06-D3(BJ)": 2.09}, "dipole_e_Å": 0.79}, {"state": "the path's end", "is": "a minimum", "energy_eV": -1.42, "lengths_Å": {"H79–N83": 1.02, "Al81–Si55": 2.51, "Si55–H79": 3.76, "Al81–N83": 2.02}, "bonded_neighbours_Å": {"Si55": "Si47 2.37, Si42 2.38, Si54 2.43, Al81 2.51", "H79": "N83 1.02", "Al81": "N92 1.81, N101 1.81, N83 2.02, Si55 2.51", "N83": "H79 1.02, C82 1.48, C84 1.48, Al81 2.02"}, "hirshfeld_charges_e": {"Si55": -0.05, "H79": 0.11, "Al81": 0.37, "N83": -0.08}, "gap_eV": {"r²SCAN+rVV10": 1.55, "HSE06-D3(BJ)": 2.12}, "dipole_e_Å": 0.44}, {"state": "the surface after the step", "is": "a minimum", "lengths_Å": {"Al81–Si55": 2.44}, "stiff_vibrations_per_cm": [2140], "bonded_neighbours_Å": {"Si55": "Si47 2.36, Si42 2.37, Si54 2.42, Al81 2.44", "Al81": "N92 1.78, N101 1.78, Si55 2.44"}, "hirshfeld_charges_e": {"Si55": -0.04, "Al81": 0.42}, "gap_eV": {"r²SCAN+rVV10": 1.7, "HSE06-D3(BJ)": 2.13}, "band_edges_from_the_vacuum_eV": {"r²SCAN+rVV10": {"highest_filled": -4.89, "lowest_empty": -3.19}, "HSE06-D3(BJ)": {"highest_filled": -5.18, "lowest_empty": -3.05}}, "dipole_e_Å": 0.28}, {"state": "the leaving gas", "is": "a molecule of C₂H₇N", "lengths_Å": {"H79–N83": 1.01}, "bonded_neighbours_Å": {"H79": "N83 1.01", "N83": "H79 1.01, C82 1.45, C84 1.45"}, "hirshfeld_charges_e": {"H79": 0.1, "N83": -0.17}, "homo_lumo_gap_eV": {"r²SCAN+rVV10": 5.13, "HSE06-D3(BJ)": 5.61}}]}, "structures": {"about": "Positions in Å of the reacting groups and the atoms that hold them, with the vacuum along +z. The slab is periodic in its plane, so two bonded atoms may be printed a cell apart. The minima and saddles are r²SCAN+rVV10's.", "the path's start": "Si42 6.87 9.43 13.71; Si47 9.59 12.15 13.73; Si54 10.36 8.65 14.94; Si55 8.66 10.35 14.92; H79 8.24 10.68 16.32; Al81 7.86 9.88 18.71; C82 5.67 11.13 17.44; N83 6.86 11.29 18.25; C84 7.33 12.66 18.26; H85 5.86 11.40 16.38; H86 5.32 10.10 17.46; H87 4.86 11.79 17.79; H88 8.20 12.76 18.92; H89 6.55 13.34 18.62; H90 7.63 13.00 17.25; C91 5.66 8.26 19.53; N92 7.03 8.35 19.06; C93 7.63 7.04 18.95; H94 5.60 7.76 20.51; H95 5.02 7.69 18.83; H96 5.22 9.26 19.65; H97 7.03 6.38 18.30; H98 8.63 7.10 18.51; H99 7.71 6.54 19.93; C100 10.40 9.10 19.74; N101 9.62 10.01 18.91; C102 10.47 10.98 18.25; H103 9.75 8.39 20.26; H104 10.97 9.66 20.51; H105 11.13 8.53 19.15; H106 9.88 11.65 17.63; H107 11.21 10.49 17.60; H108 11.03 11.59 18.98", "the saddle": "Si42 6.91 9.45 13.73; Si47 9.56 12.11 13.75; Si54 10.33 8.68 14.95; Si55 8.61 10.39 15.08; H79 7.90 10.97 16.73; Al81 8.14 9.76 18.50; C82 5.88 11.15 17.36; N83 7.28 11.25 17.81; C84 7.67 12.63 18.13; H85 5.74 11.72 16.43; H86 5.64 10.10 17.16; H87 5.20 11.54 18.11; H88 8.69 12.66 18.52; H89 6.99 13.06 18.87; H90 7.62 13.26 17.22; C91 5.76 8.43 19.39; N92 7.15 8.37 18.97; C93 7.64 7.01 18.94; H94 5.64 7.97 20.38; H95 5.10 7.90 18.70; H96 5.41 9.46 19.47; H97 7.02 6.38 18.29; H98 8.66 6.97 18.55; H99 7.63 6.56 19.95; C100 10.50 9.01 19.83; N101 9.86 9.90 18.88; C102 10.82 10.74 18.20; H103 9.76 8.40 20.36; H104 11.06 9.59 20.59; H105 11.22 8.34 19.34; H106 10.34 11.34 17.42; H107 11.60 10.14 17.71; H108 11.32 11.43 18.90", "the path's end": "Si42 6.91 9.45 13.76; Si47 9.57 12.12 13.74; Si54 10.35 8.70 14.95; Si55 8.64 10.41 15.10; H79 6.45 12.64 17.20; Al81 8.40 11.02 17.53; C82 5.49 10.85 17.27; N83 6.54 11.78 17.75; C84 6.29 12.12 19.17; H85 4.50 11.27 17.45; H86 5.62 10.67 16.20; H87 5.60 9.90 17.80; H88 7.05 12.82 19.52; H89 6.36 11.20 19.76; H90 5.30 12.56 19.29; C91 8.71 9.58 19.98; N92 8.45 9.54 18.56; C93 8.29 8.18 18.10; H94 9.63 9.02 20.25; H95 7.89 9.13 20.57; H96 8.84 10.61 20.32; H97 7.43 7.67 18.57; H98 8.12 8.15 17.02; H99 9.18 7.56 18.30; C100 10.65 12.17 18.84; N101 9.38 12.39 18.18; C102 9.05 13.80 18.14; H103 10.90 11.10 18.85; H104 10.64 12.52 19.89; H105 11.48 12.70 18.34; H106 8.15 13.99 17.55; H107 9.85 14.40 17.68; H108 8.89 14.22 19.15"}, "run_times": ["search for the step's paths with the learned potential PET-MAD and D3(BJ) (108 atoms): 1,839 s on 16 vCPUs (AMD EPYC).", "first guesses at the step's saddles with the learned potential PET-MAD and D3(BJ) (108 atoms): 402 s on 16 vCPUs (AMD EPYC).", "searches for saddles and their ends with a learned potential, and not DFT, 3 runs (108 atoms): 10 to 107 s each on one shared H100.", "relaxations with a learned potential, and not DFT, 2 runs (98 to 108 atoms): 17 to 51 s each on one shared H100.", "checks of the proposed structures with the learned potential PET-MAD and D3(BJ), 2 runs (108 atoms): 60 to 148 s each on 8 vCPUs (AMD EPYC).", "search for the lowest product with the learned potential PET-MAD and D3(BJ) (108 atoms): 391 s on 16 vCPUs (AMD EPYC).", "single points of a molecule or a capped cluster in HSE06-D3(BJ), ωB97M-V, r²SCAN+rVV10, in a triple-zeta basis, in PySCF, 3 runs (10 to 28 atoms): 28 to 197 s each on 8 vCPUs (AMD EPYC).", "single points of a molecule or a capped cluster in HSE06-D3(BJ), ωB97M-V, r²SCAN+rVV10, in a triple-zeta basis, in PySCF, 4 runs (32 to 42 atoms): 185 to 479 s each on 16 vCPUs (AMD EPYC)."]}